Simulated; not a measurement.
{"formula": "CePaS4", "space_group": "I4_1/amd", "property": "a calculation that gave no result", "of": {"calculation": "the spins' linear response", "settings": {"transition": "Néel", "functional": "r2SCAN"}}, "method": {"name": "the spins' linear response, for the crystal as relaxed in r²SCAN", "program": "dft"}, "notes": ["The remaining notes are on the crystal's structure and ground state.", "Few compounds of Pa have been made, so a missing competing phase is likelier than usual.", "r²SCAN leaves the 4f electron of trivalent Ce at the Fermi level, which can make an insulator a metal. A partly filled 4f shell has several states in r²SCAN, and a calculation can end in one that is up to 0.1 eV per atom above the lowest.", "Spin–orbit coupling, which is left out, splits the 5f bands of protactinium, and may change the band gap markedly.", "Beside the open 4f shell of trivalent Ce, Eu or Yb, the gap in r²SCAN usually opens at the 4f levels, and was 4 to 8 times too narrow in our tests on five oxides.", "r²SCAN can choose the wrong magnetic order, or give one to a crystal that really has none."], "caution": "The crystal's structure or ground state is in some doubt; see the notes after the results.", "structure": {"origin_choice": 2, "cell": {"a": 6.599, "c": 13.05}, "sites": [["Ce", "4a", 0, 0.75, 0.125], ["Pa", "4b", 0, 0.25, 0.375], ["S", "16f", 0.2651, 0, 0]], "relaxed_in": "r²SCAN", "starting_structure": "a guess, made by putting other elements into another crystal's structure, and relaxing or resizing it with learned potentials"}, "ground_state": {"method": "r²SCAN", "program": "dft", "energy_above_hull_meV_per_atom": 0, "magnetic_order": "antiferromagnetic", "kind_of_order_is_decided_in_this_method": false}, "notes_on_the_results": {"notes": ["The calculation in r²SCAN gave no ordering temperature. The response couldn't be completed, as happens where a moment dies on the finer mesh or the state is unstable, so there are no values.", "The remaining notes are on the crystal's structure and ground state.", "The magnetic order is undecided, since the states that were compared may fill their orbitals differently."]}, "run_times": {"this_calculation": ["r²SCAN single point (24 atoms, 30 k-points, spin-polarised, light settings): 39 s on 16 vCPUs (AMD EPYC).", "r²SCAN single point with exchange couplings, stopped by an error (24 atoms, 60 k-points, spin-polarised): 7.5 min on 32 vCPUs (Intel Xeon).", "Together these used 4.2 vCPU-hours."]}}